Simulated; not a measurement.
{"material": "amorphous Ge₀.₆Al₀.₄O₁.₈ on GaN", "family": "amorphous insulators on GaN and silicon carbide", "design": {"channel": "GaN", "host": "Ge", "guest": "Al", "share": 0.4, "nitrogen": 0}, "what": "one periodic stack of amorphous Ge₀.₆Al₀.₄O₁.₈ and GaN(0001), with two interfaces", "formula": "Al18Ga120Ge27H18N120O90", "method": "Quenched from the melt with the learned potential PET-MAD, and partly relaxed in r²SCAN with the channel's inner planes held. The barriers use this stack's line-up, HSE06 edges for the channel, and dielectric-dependent PBE0 edges for the vibrating glass. The channel is two mirrored halves, whose backs are capped with hydrogen and face each other across a gap.", "check_against_measurements": {"summary": "Barriers for holes were compared with 18 photoemission values from three groups, mostly of simple oxides on GaN. A change of insulator within one group's values was 0.63 eV off, against 1.03 eV for predicting no change, but among the metal oxides alone it was hardly better than predicting no change. Barriers for electrons failed the same check (1.6 eV off, no better than no change), and oxynitrides, the interface's own dipole and the other properties are unchecked.", "properties": {"barrier for holes": {"bar": "missed, with an error in a change of 0.63 eV, where 0.5 was allowed and predicting no change gives 1.03", "least_change_taken_as_resolved": "0.65 eV"}}, "failed": {"barrier for electrons": "an error in a change of 1.63 eV, against a bar of 0.50 and 1.60 for predicting no change"}}, "known_limit": "Against 12 measured cases on GaN and SiC, ten of this method's conduction edges were within about 0.8 eV, as often high as low. MgO's was about 3 eV too low, and that of an oxide of Al and Ti 1.5 eV too high. So a change in the barrier for electrons between insulators was no better than predicting none.", "caveats": ["By our own rule, a cell is partly crystallised if its cations' strongest Bragg peak is over half a perfect crystal's. Glassy ones have 0.15 to 0.4 of it, and some lie between.", "The hybrid's gaps of these glasses can miss those of real films by about 2 eV either way. Silica's is 9.9 eV against a measured 8.9 (Afanas'ev and Stesmans, 2000), and MgO's barriers on GaN are 2.3 eV for holes and 0.1 for electrons, against a measured 1.2 and 2.8 (Supardan and colleagues, 2019)."], "quench_ps": 13.8, "partly_crystallised": false, "strongest_bragg_peak_of_the_cations": 0.235, "barriers_ev": {"electrons": 1.534, "holes": 1.977}, "r2scan_gap_at_one_k_point_ev": 1.346, "largest_force_left_ev_angstrom": 0.058, "structure_from_learned_potential": {"lattice_angstrom": [[9.567, 5.524, 0.0], [-9.567, 5.524, 0.0], [0.0, 0.0, 48.303]], "sites_fractional": [["Ga", 0.0028, 0.5055, 0.5794], ["Ga", 0.1835, 0.8365, 0.5844], ["Ga", 0.0078, 0.0065, 0.5818], ["Ga", 0.1708, 0.3357, 0.5785], ["Ga", 0.3358, 0.6591, 0.5793], ["Ga", 0.341, 0.1776, 0.5803], ["Ga", 0.5028, 0.506, 0.5802], ["Ga", 0.6712, 0.8287, 0.5804], ["Ga", 0.5114, 0.9987, 0.5783], ["Ga", 0.6693, 0.3364, 0.5796], ["Ga", 0.8357, 0.6715, 0.5802], ["Ga", 0.8408, 0.1693, 0.5801], ["N", 0.1723, 0.6705, 0.5674], ["N", 0.3425, 0.0056, 0.5696], ["N", 0.1718, 0.168, 0.5666], ["N", 0.3353, 0.4965, 0.5653], ["N", 0.5032, 0.8272, 0.5668], ["N", 0.5085, 0.3421, 0.5664], ["N", 0.6737, 0.6692, 0.5657], ["N", 0.8381, 0.0013, 0.5672], ["N", 0.6741, 0.1712, 0.5675], ["N", 0.8353, 0.5035, 0.5674], ["N", 0.0122, 0.8374, 0.5708], ["N", 0.0011, 0.3381, 0.567], ["Ga", 0.1674, 0.6678, 0.5272], ["Ga", 0.3336, 0.0004, 0.5278], ["Ga", 0.167, 0.1665, 0.5268], ["Ga", 0.3337, 0.4994, 0.5261], ["Ga", 0.5005, 0.8314, 0.5267], ["Ga", 0.501, 0.3351, 0.5266], ["Ga", 0.6673, 0.6668, 0.5264], ["Ga", 0.8339, 0.9999, 0.5272], ["Ga", 0.6684, 0.1681, 0.5268], ["Ga", 0.8334, 0.5007, 0.5269], ["Ga", 0.0022, 0.8344, 0.5284], ["Ga", 0.9998, 0.3338, 0.5268], ["N", 0.0, 0.5, 0.5139], ["N", 0.1667, 0.8333, 0.5139], ["N", 0.0, 0.0, 0.5139], ["N", 0.1667, 0.3333, 0.5139], ["N", 0.3333, 0.6667, 0.5139], ["N", 0.3333, 0.1667, 0.5139], ["N", 0.5, 0.5, 0.5139], ["N", 0.6667, 0.8333, 0.5139], ["N", 0.5, 0.0, 0.5139], ["N", 0.6667, 0.3333, 0.5139], ["N", 0.8333, 0.6667, 0.5139], ["N", 0.8333, 0.1667, 0.5139], ["Ga", 0.0, 0.5, 0.4733], ["Ga", 0.1667, 0.8333, 0.4733], ["Ga", 0.0, 0.0, 0.4733], ["Ga", 0.1667, 0.3333, 0.4733], ["Ga", 0.3333, 0.6667, 0.4733], ["Ga", 0.3333, 0.1667, 0.4733], ["Ga", 0.5, 0.5, 0.4733], ["Ga", 0.6667, 0.8333, 0.4733], ["Ga", 0.5, 0.0, 0.4733], ["Ga", 0.6667, 0.3333, 0.4733], ["Ga", 0.8333, 0.6667, 0.4733], ["Ga", 0.8333, 0.1667, 0.4733], ["N", 0.1667, 0.6667, 0.4601], ["N", 0.3333, 1.0, 0.4601], ["N", 0.1667, 0.1667, 0.4601], ["N", 0.3333, 0.5, 0.4601], ["N", 0.5, 0.8333, 0.4601], ["N", 0.5, 0.3333, 0.4601], ["N", 0.6667, 0.6667, 0.4601], ["N", 0.8333, 1.0, 0.4601], ["N", 0.6667, 0.1667, 0.4601], ["N", 0.8333, 0.5, 0.4601], ["N", 0.0, 0.8333, 0.4601], ["N", 1.0, 0.3333, 0.4601], ["Ga", 0.1667, 0.6667, 0.4196], ["Ga", 0.3333, 1.0, 0.4196], ["Ga", 0.1667, 0.1667, 0.4196], ["Ga", 0.3333, 0.5, 0.4196], ["Ga", 0.5, 0.8333, 0.4196], ["Ga", 0.5, 0.3333, 0.4196], ["Ga", 0.6667, 0.6667, 0.4196], ["Ga", 0.8333, 1.0, 0.4196], ["Ga", 0.6667, 0.1667, 0.4196], ["Ga", 0.8333, 0.5, 0.4196], ["Ga", 0.0, 0.8333, 0.4196], ["Ga", 1.0, 0.3333, 0.4196], ["N", 0.0, 0.5, 0.4063], ["N", 0.1667, 0.8333, 0.4063], ["N", 0.0, 0.0, 0.4063], ["N", 0.1667, 0.3333, 0.4063], ["N", 0.3333, 0.6667, 0.4063], ["N", 0.3333, 0.1667, 0.4063], ["N", 0.5, 0.5, 0.4063], ["N", 0.6667, 0.8333, 0.4063], ["N", 0.5, 0.0, 0.4063], ["N", 0.6667, 0.3333, 0.4063], ["N", 0.8333, 0.6667, 0.4063], ["N", 0.8333, 0.1667, 0.4063], ["Ga", 0.0, 0.5, 0.3658], ["Ga", 0.1667, 0.8333, 0.3658], ["Ga", 0.0, 0.0, 0.3658], ["Ga", 0.1667, 0.3333, 0.3658], ["Ga", 0.3333, 0.6667, 0.3658], ["Ga", 0.3333, 0.1667, 0.3658], ["Ga", 0.5, 0.5, 0.3658], ["Ga", 0.6667, 0.8333, 0.3658], ["Ga", 0.5, 0.0, 0.3658], ["Ga", 0.6667, 0.3333, 0.3658], ["Ga", 0.8333, 0.6667, 0.3658], ["Ga", 0.8333, 0.1667, 0.3658], ["N", 0.1667, 0.6667, 0.3525], ["N", 0.3333, 1.0, 0.3525], ["N", 0.1667, 0.1667, 0.3525], ["N", 0.3333, 0.5, 0.3525], ["N", 0.5, 0.8333, 0.3525], ["N", 0.5, 0.3333, 0.3525], ["N", 0.6667, 0.6667, 0.3525], ["N", 0.8333, 1.0, 0.3525], ["N", 0.6667, 0.1667, 0.3525], ["N", 0.8333, 0.5, 0.3525], ["N", 0.0, 0.8333, 0.3525], ["N", 1.0, 0.3333, 0.3525], ["H", 0.3333, 1.0, 0.3314], ["H", 0.1667, 0.1667, 0.3314], ["H", 0.3333, 0.5, 0.3314], ["H", 0.5, 0.8333, 0.3314], ["H", 0.6667, 0.6667, 0.3314], ["H", 0.6667, 0.1667, 0.3314], ["H", 0.8333, 0.5, 0.3314], ["H", 0.0, 0.8333, 0.3314], ["H", 1.0, 0.3333, 0.3314], ["Ga", 0.9912, 0.4902, 0.9993], ["Ga", 0.1691, 0.8411, 0.9975], ["Ga", 0.9973, 0.9988, 0.9998], ["Ga", 0.1615, 0.3318, 0.0033], ["Ga", 0.3332, 0.6657, 0.9981], ["Ga", 0.3327, 0.169, 0.9987], ["Ga", 0.5, 0.5001, 0.0028], ["Ga", 0.6654, 0.8346, 0.0007], ["Ga", 0.5061, 0.0061, 0.9989], ["Ga", 0.6672, 0.3357, 0.9975], ["Ga", 0.8309, 0.6661, 0.9998], ["Ga", 0.8341, 0.1679, 0.0014], ["N", 0.1634, 0.6669, 0.01], ["N", 0.3372, 0.0041, 0.0123], ["N", 0.1639, 0.1635, 0.0133], ["N", 0.3331, 0.5006, 0.0138], ["N", 0.4968, 0.8335, 0.0123], ["N", 0.4998, 0.3328, 0.0133], ["N", 0.6651, 0.6679, 0.0142], ["N", 0.8326, 0.9983, 0.0139], ["N", 0.6694, 0.173, 0.0134], ["N", 0.8291, 0.5007, 0.0131], ["N", 0.0, 0.8333, 0.0124], ["N", 0.9966, 0.3318, 0.0161], ["Ga", 0.1658, 0.6667, 0.0521], ["Ga", 0.3344, 0.0008, 0.0528], ["Ga", 0.1664, 0.1657, 0.0537], ["Ga", 0.3336, 0.5009, 0.054], ["Ga", 0.4993, 0.8331, 0.053], ["Ga", 0.5005, 0.3325, 0.0535], ["Ga", 0.6674, 0.6673, 0.0541], ["Ga", 0.8335, 0.9999, 0.0539], ["Ga", 0.6671, 0.1681, 0.0534], ["Ga", 0.8321, 0.4991, 0.0532], ["Ga", 0.0002, 0.8332, 0.0531], ["Ga", 0.999, 0.3333, 0.055], ["N", 0.0, 0.5, 0.067], ["N", 0.1667, 0.8333, 0.067], ["N", 0.0, 0.0, 0.067], ["N", 0.1667, 0.3333, 0.067], ["N", 0.3333, 0.6667, 0.067], ["N", 0.3333, 0.1667, 0.067], ["N", 0.5, 0.5, 0.067], ["N", 0.6667, 0.8333, 0.067], ["N", 0.5, 0.0, 0.067], ["N", 0.6667, 0.3333, 0.067], ["N", 0.8333, 0.6667, 0.067], ["N", 0.8333, 0.1667, 0.067], ["Ga", 0.0, 0.5, 0.1075], ["Ga", 0.1667, 0.8333, 0.1075], ["Ga", 0.0, 0.0, 0.1075], ["Ga", 0.1667, 0.3333, 0.1075], ["Ga", 0.3333, 0.6667, 0.1075], ["Ga", 0.3333, 0.1667, 0.1075], ["Ga", 0.5, 0.5, 0.1075], ["Ga", 0.6667, 0.8333, 0.1075], ["Ga", 0.5, 0.0, 0.1075], ["Ga", 0.6667, 0.3333, 0.1075], ["Ga", 0.8333, 0.6667, 0.1075], ["Ga", 0.8333, 0.1667, 0.1075], ["N", 0.1667, 0.6667, 0.1208], ["N", 0.3333, 1.0, 0.1208], ["N", 0.1667, 0.1667, 0.1208], ["N", 0.3333, 0.5, 0.1208], ["N", 0.5, 0.8333, 0.1208], ["N", 0.5, 0.3333, 0.1208], ["N", 0.6667, 0.6667, 0.1208], ["N", 0.8333, 1.0, 0.1208], ["N", 0.6667, 0.1667, 0.1208], ["N", 0.8333, 0.5, 0.1208], ["N", 0.0, 0.8333, 0.1208], ["N", 1.0, 0.3333, 0.1208], ["Ga", 0.1667, 0.6667, 0.1613], ["Ga", 0.3333, 1.0, 0.1613], ["Ga", 0.1667, 0.1667, 0.1613], ["Ga", 0.3333, 0.5, 0.1613], ["Ga", 0.5, 0.8333, 0.1613], ["Ga", 0.5, 0.3333, 0.1613], ["Ga", 0.6667, 0.6667, 0.1613], ["Ga", 0.8333, 1.0, 0.1613], ["Ga", 0.6667, 0.1667, 0.1613], ["Ga", 0.8333, 0.5, 0.1613], ["Ga", 0.0, 0.8333, 0.1613], ["Ga", 1.0, 0.3333, 0.1613], ["N", 0.0, 0.5, 0.1746], ["N", 0.1667, 0.8333, 0.1746], ["N", 0.0, 0.0, 0.1746], ["N", 0.1667, 0.3333, 0.1746], ["N", 0.3333, 0.6667, 0.1746], ["N", 0.3333, 0.1667, 0.1746], ["N", 0.5, 0.5, 0.1746], ["N", 0.6667, 0.8333, 0.1746], ["N", 0.5, 0.0, 0.1746], ["N", 0.6667, 0.3333, 0.1746], ["N", 0.8333, 0.6667, 0.1746], ["N", 0.8333, 0.1667, 0.1746], ["Ga", 0.0, 0.5, 0.2151], ["Ga", 0.1667, 0.8333, 0.2151], ["Ga", 0.0, 0.0, 0.2151], ["Ga", 0.1667, 0.3333, 0.2151], ["Ga", 0.3333, 0.6667, 0.2151], ["Ga", 0.3333, 0.1667, 0.2151], ["Ga", 0.5, 0.5, 0.2151], ["Ga", 0.6667, 0.8333, 0.2151], ["Ga", 0.5, 0.0, 0.2151], ["Ga", 0.6667, 0.3333, 0.2151], ["Ga", 0.8333, 0.6667, 0.2151], ["Ga", 0.8333, 0.1667, 0.2151], ["N", 0.1667, 0.6667, 0.2283], ["N", 0.3333, 1.0, 0.2283], ["N", 0.1667, 0.1667, 0.2283], ["N", 0.3333, 0.5, 0.2283], ["N", 0.5, 0.8333, 0.2283], ["N", 0.5, 0.3333, 0.2283], ["N", 0.6667, 0.6667, 0.2283], ["N", 0.8333, 1.0, 0.2283], ["N", 0.6667, 0.1667, 0.2283], ["N", 0.8333, 0.5, 0.2283], ["N", 0.0, 0.8333, 0.2283], ["N", 1.0, 0.3333, 0.2283], ["H", 0.3333, 1.0, 0.2494], ["H", 0.1667, 0.1667, 0.2494], ["H", 0.3333, 0.5, 0.2494], ["H", 0.5, 0.8333, 0.2494], ["H", 0.6667, 0.6667, 0.2494], ["H", 0.6667, 0.1667, 0.2494], ["H", 0.8333, 0.5, 0.2494], ["H", 0.0, 0.8333, 0.2494], ["H", 1.0, 0.3333, 0.2494], ["O", 0.8482, 0.7056, 0.7686], ["O", 0.1622, 0.0772, 0.9106], ["O", 0.2474, 0.1399, 0.8405], ["O", 0.8257, 0.9685, 0.6611], ["O", 0.1321, 0.5496, 0.6652], ["O", 0.6739, 0.3481, 0.6194], ["Al", 0.2487, 0.8311, 0.8507], ["O", 0.8827, 0.8773, 0.8141], ["O", 0.31, 0.394, 0.927], ["O", 0.7036, 0.3914, 0.8643], ["O", 0.2416, 0.1635, 0.7447], ["Ge", 0.9565, 0.3303, 0.7631], ["O", 0.5316, 0.3475, 0.6669], ["O", 0.6678, 0.8272, 0.8593], ["O", 0.0678, 0.2661, 0.7541], ["O", 0.9741, 0.0301, 0.8612], ["O", 0.8312, 0.5127, 0.6685], ["O", 0.3177, 0.2088, 0.9618], ["O", 0.5235, 0.5082, 0.963], ["Ge", 0.0724, 0.6274, 0.7372], ["O", 0.6213, 0.0422, 0.6619], ["Ge", 0.1773, 0.4257, 0.6748], ["O", 0.9048, 0.3692, 0.8384], ["O", 0.1466, 0.3336, 0.6152], ["O", 0.0499, 0.2505, 0.6662], ["O", 0.3868, 0.2178, 0.7976], ["O", 0.6144, 0.6819, 0.662], ["O", 0.9221, 0.9811, 0.7606], ["O", 0.0969, 0.4601, 0.923], ["Ge", 0.945, 0.3139, 0.9419], ["Al", 0.8276, 0.5147, 0.6329], ["O", 0.7868, 0.2017, 0.77], ["Al", 0.6741, 0.2608, 0.781], ["O", 0.7926, 0.9239, 0.9132], ["Ge", 0.7812, 0.7801, 0.644], ["Al", 0.4521, 0.9869, 0.746], ["O", 0.9984, 0.7952, 0.9207], ["Al", 0.2868, 0.8248, 0.7894], ["O", 0.5027, 0.3314, 0.9109], ["O", 0.9931, 0.9916, 0.9595], ["Ge", 0.6442, 0.0943, 0.6973], ["Al", 0.228, 0.5066, 0.798], ["O", 0.3275, 0.6919, 0.8024], ["O", 0.4581, 0.876, 0.7699], ["Ge", 0.9756, 0.5478, 0.846], ["O", 0.5956, 0.2969, 0.9596], ["Ge", 0.817, 0.8354, 0.7807], ["O", 0.4305, 0.777, 0.6551], ["Ge", 0.6744, 0.6739, 0.9488], ["O", 0.9087, 0.4134, 0.9663], ["Ge", 0.2381, 0.4899, 0.9444], ["O", 0.6807, 0.112, 0.8635], ["Al", 0.8769, 0.6683, 0.6922], ["O", 0.9709, 0.4454, 0.7354], ["O", 0.8347, 0.7518, 0.8725], ["O", 0.2451, 0.8187, 0.6226], ["Ge", 0.2917, 0.3214, 0.8457], ["O", 0.1985, 0.9093, 0.9613], ["O", 0.4845, 0.9812, 0.7118], ["O", 0.6886, 0.8282, 0.9628], ["O", 0.0299, 0.0696, 0.7082], ["O", 0.9032, 0.6209, 0.823], ["Ge", 0.3447, 0.1332, 0.7671], ["O", 0.4797, 0.6509, 0.7155], ["Al", 0.6213, 0.6607, 0.6998], ["O", 0.7229, 0.8618, 0.6181], ["Ge", 0.836, 0.8849, 0.8478], ["Al", 0.3987, 0.1274, 0.8269], ["O", 0.394, 0.8764, 0.8708], ["O", 0.9651, 0.5919, 0.8805], ["O", 0.61, 0.2097, 0.8158], ["Ge", 0.9829, 0.7533, 0.8864], ["O", 0.5, 0.078, 0.9138], ["O", 0.7806, 0.2493, 0.9231], ["Ge", 0.4535, 0.345, 0.9436], ["O", 0.855, 0.1575, 0.6196], ["O", 0.6897, 0.2653, 0.7014], ["O", 0.5224, 0.1685, 0.7573], ["O", 0.2859, 0.9509, 0.7622], ["Al", 0.1386, 0.0638, 0.8708], ["O", 0.6232, 0.6393, 0.9146], ["Al", 0.6761, 0.4003, 0.6881], ["O", 0.6412, 0.7733, 0.7801], ["Ge", 0.4367, 0.6256, 0.6406], ["O", 0.8515, 0.1442, 0.9644], ["O", 0.1291, 0.3563, 0.9675], ["O", 0.7812, 0.4395, 0.7769], ["Ge", 0.9006, 0.6057, 0.7874], ["O", 0.4658, 0.4109, 0.854], ["O", 0.3436, 0.4774, 0.6609], ["Al", 0.5374, 0.3402, 0.8763], ["O", 0.2031, 0.4201, 0.7104], ["Al", 0.7181, 0.0061, 0.637], ["O", 0.9918, 0.5485, 0.6173], ["O", 0.696, 0.5522, 0.7046], ["Al", 0.4723, 0.7311, 0.7798], ["O", 0.5606, 0.9799, 0.6143], ["O", 0.026, 0.0361, 0.6196], ["O", 0.7789, 0.0728, 0.7107], ["Al", 0.1614, 0.2456, 0.912], ["O", 0.2483, 0.399, 0.8204], ["O", 0.1899, 0.2602, 0.8763], ["Ge", 0.6208, 0.1668, 0.9406], ["O", 0.5594, 0.0256, 0.9629], ["O", 0.5209, 0.6029, 0.6121], ["O", 0.0571, 0.4462, 0.7888], ["Al", 0.8669, 0.0267, 0.9412], ["Al", 0.1635, 0.6344, 0.6338], ["O", 0.1329, 0.8871, 0.8677], ["O", 0.3466, 0.6477, 0.96], ["Ge", 0.1033, 0.9502, 0.9391], ["Ge", 0.4939, 0.2489, 0.6381], ["O", 0.7802, 0.8082, 0.709], ["Ge", 0.3162, 0.5665, 0.7299], ["O", 0.4589, 0.1549, 0.8628], ["O", 0.35, 0.5528, 0.7656], ["O", 0.9938, 0.1914, 0.9237], ["Ge", 0.5161, 0.0439, 0.8798], ["O", 0.2909, 0.6105, 0.616], ["O", 0.4057, 0.0681, 0.6461], ["O", 0.2496, 0.6834, 0.7308], ["O", 0.8098, 0.6555, 0.962], ["O", 0.3774, 0.2534, 0.6151], ["Ge", 0.8559, 0.9797, 0.6979], ["Ge", 0.7248, 0.2688, 0.8463], ["Ge", 0.0274, 0.1854, 0.6324], ["O", 0.9127, 0.7848, 0.6644], ["O", 0.1521, 0.6585, 0.8396], ["O", 0.0829, 0.689, 0.7732], ["O", 0.8015, 0.6524, 0.6188], ["Ge", 0.4308, 0.9257, 0.6411], ["Al", 0.7041, 0.7827, 0.8928], ["O", 0.0116, 0.703, 0.7143], ["Ge", 0.0629, 0.1154, 0.7434], ["O", 0.312, 0.9365, 0.8193]]}, "structure_after_r2scan": {"lattice_angstrom": [[9.567, 5.524, 0.0], [-9.567, 5.524, 0.0], [0.0, 0.0, 48.303]], "sites_fractional": [["Ga", 0.9993, 0.5041, 0.5797], ["Ga", 0.1797, 0.8352, 0.5846], ["Ga", 0.0051, 0.0047, 0.5819], ["Ga", 0.1682, 0.3348, 0.579], ["Ga", 0.3322, 0.6584, 0.5794], ["Ga", 0.3371, 0.1755, 0.5799], ["Ga", 0.4994, 0.5056, 0.5807], ["Ga", 0.6694, 0.8299, 0.5804], ["Ga", 0.5076, 0.9974, 0.5785], ["Ga", 0.6651, 0.3344, 0.5799], ["Ga", 0.8328, 0.6708, 0.581], ["Ga", 0.8377, 0.1684, 0.5802], ["N", 0.1688, 0.6693, 0.5676], ["N", 0.3395, 0.0039, 0.5695], ["N", 0.1683, 0.1668, 0.5666], ["N", 0.3325, 0.4961, 0.5655], ["N", 0.5006, 0.8266, 0.567], ["N", 0.5051, 0.3411, 0.5667], ["N", 0.671, 0.6688, 0.5663], ["N", 0.8361, 0.0009, 0.5673], ["N", 0.6709, 0.1698, 0.5677], ["N", 0.8317, 0.5025, 0.5678], ["N", 0.0089, 0.8357, 0.5708], ["N", 0.9985, 0.3373, 0.5671], ["Ga", 0.1671, 0.6676, 0.5272], ["Ga", 0.3331, 0.0001, 0.5277], ["Ga", 0.1665, 0.1665, 0.5268], ["Ga", 0.3334, 0.4992, 0.5262], ["Ga", 0.5003, 0.8314, 0.5267], ["Ga", 0.5008, 0.3352, 0.5268], ["Ga", 0.6671, 0.6669, 0.5267], ["Ga", 0.8339, 0.9999, 0.5272], ["Ga", 0.668, 0.1678, 0.5269], ["Ga", 0.8328, 0.5006, 0.5271], ["Ga", 0.0018, 0.834, 0.5284], ["Ga", 0.9998, 0.3339, 0.5269], ["N", 0.0, 0.5, 0.5139], ["N", 0.1667, 0.8333, 0.5139], ["N", 0.0, 0.0, 0.5139], ["N", 0.1667, 0.3333, 0.5139], ["N", 0.3333, 0.6667, 0.5139], ["N", 0.3333, 0.1667, 0.5139], ["N", 0.5, 0.5, 0.5139], ["N", 0.6667, 0.8333, 0.5139], ["N", 0.5, 0.0, 0.5139], ["N", 0.6667, 0.3333, 0.5139], ["N", 0.8333, 0.6667, 0.5139], ["N", 0.8333, 0.1667, 0.5139], ["Ga", 0.0, 0.5, 0.4733], ["Ga", 0.1667, 0.8333, 0.4733], ["Ga", 0.0, 0.0, 0.4733], ["Ga", 0.1667, 0.3333, 0.4733], ["Ga", 0.3333, 0.6667, 0.4733], ["Ga", 0.3333, 0.1667, 0.4733], ["Ga", 0.5, 0.5, 0.4733], ["Ga", 0.6667, 0.8333, 0.4733], ["Ga", 0.5, 0.0, 0.4733], ["Ga", 0.6667, 0.3333, 0.4733], ["Ga", 0.8333, 0.6667, 0.4733], ["Ga", 0.8333, 0.1667, 0.4733], ["N", 0.1667, 0.6667, 0.4601], ["N", 0.3333, 1.0, 0.4601], ["N", 0.1667, 0.1667, 0.4601], ["N", 0.3333, 0.5, 0.4601], ["N", 0.5, 0.8333, 0.4601], ["N", 0.5, 0.3333, 0.4601], ["N", 0.6667, 0.6667, 0.4601], ["N", 0.8333, 1.0, 0.4601], ["N", 0.6667, 0.1667, 0.4601], ["N", 0.8333, 0.5, 0.4601], ["N", 0.0, 0.8333, 0.4601], ["N", 1.0, 0.3333, 0.4601], ["Ga", 0.1667, 0.6667, 0.4196], ["Ga", 0.3333, 1.0, 0.4196], ["Ga", 0.1667, 0.1667, 0.4196], ["Ga", 0.3333, 0.5, 0.4196], ["Ga", 0.5, 0.8333, 0.4196], ["Ga", 0.5, 0.3333, 0.4196], ["Ga", 0.6667, 0.6667, 0.4196], ["Ga", 0.8333, 1.0, 0.4196], ["Ga", 0.6667, 0.1667, 0.4196], ["Ga", 0.8333, 0.5, 0.4196], ["Ga", 0.0, 0.8333, 0.4196], ["Ga", 1.0, 0.3333, 0.4196], ["N", 0.0, 0.5, 0.4063], ["N", 0.1667, 0.8333, 0.4063], ["N", 0.0, 0.0, 0.4063], ["N", 0.1667, 0.3333, 0.4063], ["N", 0.3333, 0.6667, 0.4063], ["N", 0.3333, 0.1667, 0.4063], ["N", 0.5, 0.5, 0.4063], ["N", 0.6667, 0.8333, 0.4063], ["N", 0.5, 0.0, 0.4063], ["N", 0.6667, 0.3333, 0.4063], ["N", 0.8333, 0.6667, 0.4063], ["N", 0.8333, 0.1667, 0.4063], ["Ga", 0.0, 0.5, 0.3658], ["Ga", 0.1667, 0.8333, 0.3658], ["Ga", 0.0, 0.0, 0.3658], ["Ga", 0.1667, 0.3333, 0.3658], ["Ga", 0.3333, 0.6667, 0.3658], ["Ga", 0.3333, 0.1667, 0.3658], ["Ga", 0.5, 0.5, 0.3658], ["Ga", 0.6667, 0.8333, 0.3658], ["Ga", 0.5, 0.0, 0.3658], ["Ga", 0.6667, 0.3333, 0.3658], ["Ga", 0.8333, 0.6667, 0.3658], ["Ga", 0.8333, 0.1667, 0.3658], ["N", 0.1667, 0.6667, 0.3525], ["N", 0.3333, 1.0, 0.3525], ["N", 0.1667, 0.1667, 0.3525], ["N", 0.3333, 0.5, 0.3525], ["N", 0.5, 0.8333, 0.3525], ["N", 0.5, 0.3333, 0.3525], ["N", 0.6667, 0.6667, 0.3525], ["N", 0.8333, 1.0, 0.3525], ["N", 0.6667, 0.1667, 0.3525], ["N", 0.8333, 0.5, 0.3525], ["N", 0.0, 0.8333, 0.3525], ["N", 1.0, 0.3333, 0.3525], ["H", 0.3333, 1.0, 0.3314], ["H", 0.1667, 0.1667, 0.3314], ["H", 0.3333, 0.5, 0.3314], ["H", 0.5, 0.8333, 0.3314], ["H", 0.6667, 0.6667, 0.3314], ["H", 0.6667, 0.1667, 0.3314], ["H", 0.8333, 0.5, 0.3314], ["H", 0.0, 0.8333, 0.3314], ["H", 1.0, 0.3333, 0.3314], ["Ga", 0.9895, 0.4881, 0.9994], ["Ga", 0.1674, 0.8386, 0.9979], ["Ga", 0.9966, 0.997, 0.0002], ["Ga", 0.1607, 0.3305, 0.0034], ["Ga", 0.3314, 0.6628, 0.998], ["Ga", 0.3316, 0.1677, 0.9991], ["Ga", 0.4983, 0.4976, 0.0033], ["Ga", 0.6643, 0.833, 0.0014], ["Ga", 0.5046, 0.0039, 0.9993], ["Ga", 0.6654, 0.333, 0.9979], ["Ga", 0.8294, 0.6643, 0.0002], ["Ga", 0.8333, 0.1663, 0.0018], ["N", 0.1622, 0.6648, 0.0101], ["N", 0.3355, 0.0022, 0.0123], ["N", 0.163, 0.1622, 0.0134], ["N", 0.3319, 0.499, 0.014], ["N", 0.4951, 0.8313, 0.0125], ["N", 0.499, 0.331, 0.0136], ["N", 0.6637, 0.6659, 0.0145], ["N", 0.8321, 0.9969, 0.0142], ["N", 0.6684, 0.1711, 0.0136], ["N", 0.8278, 0.4987, 0.0132], ["N", 0.9987, 0.8315, 0.0126], ["N", 0.9959, 0.3303, 0.0162], ["Ga", 0.1657, 0.6663, 0.0521], ["Ga", 0.334, 0.0005, 0.0529], ["Ga", 0.1663, 0.1656, 0.0537], ["Ga", 0.3333, 0.5007, 0.0541], ["Ga", 0.4989, 0.833, 0.0532], ["Ga", 0.5004, 0.3323, 0.0537], ["Ga", 0.667, 0.667, 0.0543], ["Ga", 0.8337, 0.9999, 0.0541], ["Ga", 0.667, 0.1681, 0.0535], ["Ga", 0.8319, 0.4991, 0.0532], ["Ga", 1.0, 0.8329, 0.0532], ["Ga", 0.9988, 0.3331, 0.055], ["N", 0.0, 0.5, 0.067], ["N", 0.1667, 0.8333, 0.067], ["N", 0.0, 0.0, 0.067], ["N", 0.1667, 0.3333, 0.067], ["N", 0.3333, 0.6667, 0.067], ["N", 0.3333, 0.1667, 0.067], ["N", 0.5, 0.5, 0.067], ["N", 0.6667, 0.8333, 0.067], ["N", 0.5, 0.0, 0.067], ["N", 0.6667, 0.3333, 0.067], ["N", 0.8333, 0.6667, 0.067], ["N", 0.8333, 0.1667, 0.067], ["Ga", 0.0, 0.5, 0.1075], ["Ga", 0.1667, 0.8333, 0.1075], ["Ga", 0.0, 0.0, 0.1075], ["Ga", 0.1667, 0.3333, 0.1075], ["Ga", 0.3333, 0.6667, 0.1075], ["Ga", 0.3333, 0.1667, 0.1075], ["Ga", 0.5, 0.5, 0.1075], ["Ga", 0.6667, 0.8333, 0.1075], ["Ga", 0.5, 0.0, 0.1075], ["Ga", 0.6667, 0.3333, 0.1075], ["Ga", 0.8333, 0.6667, 0.1075], ["Ga", 0.8333, 0.1667, 0.1075], ["N", 0.1667, 0.6667, 0.1208], ["N", 0.3333, 1.0, 0.1208], ["N", 0.1667, 0.1667, 0.1208], ["N", 0.3333, 0.5, 0.1208], ["N", 0.5, 0.8333, 0.1208], ["N", 0.5, 0.3333, 0.1208], ["N", 0.6667, 0.6667, 0.1208], ["N", 0.8333, 1.0, 0.1208], ["N", 0.6667, 0.1667, 0.1208], ["N", 0.8333, 0.5, 0.1208], ["N", 0.0, 0.8333, 0.1208], ["N", 1.0, 0.3333, 0.1208], ["Ga", 0.1667, 0.6667, 0.1613], ["Ga", 0.3333, 1.0, 0.1613], ["Ga", 0.1667, 0.1667, 0.1613], ["Ga", 0.3333, 0.5, 0.1613], ["Ga", 0.5, 0.8333, 0.1613], ["Ga", 0.5, 0.3333, 0.1613], ["Ga", 0.6667, 0.6667, 0.1613], ["Ga", 0.8333, 1.0, 0.1613], ["Ga", 0.6667, 0.1667, 0.1613], ["Ga", 0.8333, 0.5, 0.1613], ["Ga", 0.0, 0.8333, 0.1613], ["Ga", 1.0, 0.3333, 0.1613], ["N", 0.0, 0.5, 0.1746], ["N", 0.1667, 0.8333, 0.1746], ["N", 0.0, 0.0, 0.1746], ["N", 0.1667, 0.3333, 0.1746], ["N", 0.3333, 0.6667, 0.1746], ["N", 0.3333, 0.1667, 0.1746], ["N", 0.5, 0.5, 0.1746], ["N", 0.6667, 0.8333, 0.1746], ["N", 0.5, 0.0, 0.1746], ["N", 0.6667, 0.3333, 0.1746], ["N", 0.8333, 0.6667, 0.1746], ["N", 0.8333, 0.1667, 0.1746], ["Ga", 0.0, 0.5, 0.2151], ["Ga", 0.1667, 0.8333, 0.2151], ["Ga", 0.0, 0.0, 0.2151], ["Ga", 0.1667, 0.3333, 0.2151], ["Ga", 0.3333, 0.6667, 0.2151], ["Ga", 0.3333, 0.1667, 0.2151], ["Ga", 0.5, 0.5, 0.2151], ["Ga", 0.6667, 0.8333, 0.2151], ["Ga", 0.5, 0.0, 0.2151], ["Ga", 0.6667, 0.3333, 0.2151], ["Ga", 0.8333, 0.6667, 0.2151], ["Ga", 0.8333, 0.1667, 0.2151], ["N", 0.1667, 0.6667, 0.2283], ["N", 0.3333, 1.0, 0.2283], ["N", 0.1667, 0.1667, 0.2283], ["N", 0.3333, 0.5, 0.2283], ["N", 0.5, 0.8333, 0.2283], ["N", 0.5, 0.3333, 0.2283], ["N", 0.6667, 0.6667, 0.2283], ["N", 0.8333, 1.0, 0.2283], ["N", 0.6667, 0.1667, 0.2283], ["N", 0.8333, 0.5, 0.2283], ["N", 0.0, 0.8333, 0.2283], ["N", 1.0, 0.3333, 0.2283], ["H", 0.3333, 1.0, 0.2494], ["H", 0.1667, 0.1667, 0.2494], ["H", 0.3333, 0.5, 0.2494], ["H", 0.5, 0.8333, 0.2494], ["H", 0.6667, 0.6667, 0.2494], ["H", 0.6667, 0.1667, 0.2494], ["H", 0.8333, 0.5, 0.2494], ["H", 0.0, 0.8333, 0.2494], ["H", 1.0, 0.3333, 0.2494], ["O", 0.8338, 0.692, 0.7687], ["O", 0.1511, 0.0654, 0.9106], ["O", 0.2318, 0.1247, 0.8406], ["O", 0.8168, 0.9673, 0.6611], ["O", 0.1196, 0.5414, 0.665], ["O", 0.666, 0.3458, 0.6198], ["Al", 0.2338, 0.8144, 0.8516], ["O", 0.8509, 0.8408, 0.815], ["O", 0.3031, 0.3849, 0.9267], ["O", 0.6876, 0.3767, 0.8639], ["O", 0.2269, 0.1559, 0.7458], ["Ge", 0.9396, 0.3202, 0.7634], ["O", 0.5192, 0.3528, 0.666], ["O", 0.6526, 0.8172, 0.8612], ["O", 0.0529, 0.2573, 0.755], ["O", 0.9594, 0.0139, 0.8601], ["O", 0.8203, 0.504, 0.6685], ["O", 0.3154, 0.2045, 0.9622], ["O", 0.5183, 0.5037, 0.9636], ["Ge", 0.0603, 0.6179, 0.7379], ["O", 0.6121, 0.037, 0.6626], ["Ge", 0.1653, 0.4181, 0.6747], ["O", 0.8906, 0.3535, 0.8395], ["O", 0.1412, 0.3278, 0.6157], ["O", 0.0415, 0.2414, 0.6663], ["O", 0.3725, 0.2027, 0.7983], ["O", 0.604, 0.6839, 0.6628], ["O", 0.9187, 0.9775, 0.7652], ["O", 0.0907, 0.4541, 0.9231], ["Ge", 0.9387, 0.3076, 0.9417], ["Al", 0.8208, 0.5105, 0.6328], ["O", 0.7703, 0.1911, 0.7702], ["Al", 0.6578, 0.2489, 0.7819], ["O", 0.791, 0.9125, 0.9144], ["Ge", 0.7723, 0.7806, 0.6449], ["Al", 0.4421, 0.9779, 0.7467], ["O", 0.9893, 0.7827, 0.9212], ["Al", 0.2716, 0.8123, 0.7894], ["O", 0.499, 0.3255, 0.9112], ["O", 0.9885, 0.9856, 0.9601], ["Ge", 0.6353, 0.0975, 0.6976], ["Al", 0.2099, 0.4923, 0.7983], ["O", 0.3098, 0.6777, 0.8025], ["O", 0.4427, 0.864, 0.7706], ["Ge", 0.9628, 0.5319, 0.8473], ["O", 0.5924, 0.2943, 0.9599], ["Ge", 0.7993, 0.8202, 0.7806], ["O", 0.4145, 0.7711, 0.6555], ["Ge", 0.6687, 0.6706, 0.9494], ["O", 0.9066, 0.4082, 0.9667], ["Ge", 0.2331, 0.4837, 0.9439], ["O", 0.6655, 0.0986, 0.8645], ["Al", 0.8732, 0.6558, 0.6915], ["O", 0.952, 0.4368, 0.7363], ["O", 0.8192, 0.7378, 0.8736], ["O", 0.2377, 0.8172, 0.623], ["Ge", 0.2745, 0.3057, 0.8455], ["O", 0.1908, 0.9014, 0.9614], ["O", 0.4848, 0.9716, 0.7133], ["O", 0.6871, 0.8269, 0.9636], ["O", 0.0133, 0.0563, 0.7097], ["O", 0.8999, 0.6141, 0.824], ["Ge", 0.3305, 0.1223, 0.7673], ["O", 0.4599, 0.6242, 0.7163], ["Al", 0.6122, 0.6644, 0.7007], ["O", 0.7096, 0.8575, 0.6186], ["Ge", 0.8172, 0.8674, 0.8484], ["Al", 0.382, 0.1104, 0.8275], ["O", 0.378, 0.864, 0.8723], ["O", 0.9458, 0.5747, 0.8816], ["O", 0.5931, 0.1914, 0.8164], ["Ge", 0.9681, 0.7386, 0.8869], ["O", 0.4921, 0.0713, 0.9145], ["O", 0.7748, 0.2449, 0.9232], ["Ge", 0.4489, 0.3412, 0.9437], ["O", 0.8483, 0.155, 0.6197], ["O", 0.6575, 0.2605, 0.7021], ["O", 0.5083, 0.1587, 0.7578], ["O", 0.2732, 0.9407, 0.7623], ["Al", 0.1226, 0.0487, 0.8708], ["O", 0.6096, 0.6313, 0.9158], ["Al", 0.6593, 0.4015, 0.688], ["O", 0.6239, 0.7603, 0.7788], ["Ge", 0.4298, 0.6211, 0.6413], ["O", 0.8467, 0.1395, 0.9647], ["O", 0.1284, 0.3516, 0.9675], ["O", 0.7647, 0.4279, 0.7796], ["Ge", 0.8873, 0.5953, 0.7885], ["O", 0.4482, 0.396, 0.8541], ["O", 0.3341, 0.4748, 0.662], ["Al", 0.5226, 0.3276, 0.8762], ["O", 0.1802, 0.4046, 0.7105], ["Al", 0.7094, 0.0054, 0.6371], ["O", 0.9863, 0.5457, 0.6177], ["O", 0.6933, 0.5598, 0.7044], ["Al", 0.4541, 0.7166, 0.7796], ["O", 0.5519, 0.9802, 0.6149], ["O", 0.0155, 0.028, 0.62], ["O", 0.7898, 0.105, 0.7083], ["Al", 0.1531, 0.2354, 0.9121], ["O", 0.2299, 0.3845, 0.8207], ["O", 0.1738, 0.2449, 0.8762], ["Ge", 0.6153, 0.1637, 0.9408], ["O", 0.5556, 0.0233, 0.9633], ["O", 0.5138, 0.5876, 0.6141], ["O", 0.0389, 0.4352, 0.7895], ["Al", 0.8597, 0.0184, 0.9421], ["Al", 0.1601, 0.6325, 0.634], ["O", 0.1174, 0.8715, 0.868], ["O", 0.3411, 0.6411, 0.9599], ["Ge", 0.0939, 0.9395, 0.9391], ["Ge", 0.4837, 0.2456, 0.6385], ["O", 0.7417, 0.8243, 0.7126], ["Ge", 0.2973, 0.5473, 0.7303], ["O", 0.4418, 0.1407, 0.8634], ["O", 0.3303, 0.5358, 0.7661], ["O", 0.9867, 0.1834, 0.9241], ["Ge", 0.5008, 0.0319, 0.8805], ["O", 0.2866, 0.6074, 0.616], ["O", 0.4005, 0.0673, 0.6488], ["O", 0.2358, 0.6685, 0.7316], ["O", 0.8042, 0.6524, 0.9626], ["O", 0.3637, 0.2401, 0.6154], ["Ge", 0.842, 0.9859, 0.6982], ["Ge", 0.7099, 0.2534, 0.8465], ["Ge", 0.0192, 0.1789, 0.6324], ["O", 0.8957, 0.7836, 0.6677], ["O", 0.1413, 0.6384, 0.8428], ["O", 0.0704, 0.6805, 0.7737], ["O", 0.802, 0.6555, 0.6201], ["Ge", 0.4235, 0.9245, 0.642], ["Al", 0.6932, 0.7737, 0.894], ["O", 0.0043, 0.6962, 0.7146], ["Ge", 0.0477, 0.1059, 0.7445], ["O", 0.295, 0.9192, 0.8199]]}, "definitions": "The barrier for holes is the channel's valence edge less the insulator's, and that for electrons is the insulator's conduction edge less the channel's. By our own rule, the glass's valence edge passes over one filled level for every 20 anions, which in oxides usually puts it 0.2 to 0.7 eV under the highest, and with nitrogen can put it further. Its conduction edge passes over up to as many empty levels that are spread over fewer than ten atoms.", "run_times": ["r²SCAN and HSE06 on the channel's crystal (4 atoms): 11 s on 16 vCPUs (Intel Xeon).", "melt, quench and vibrations of the glass with PET-MAD, 6 runs (112 atoms): 2,410 to 2,509 s each on 4 vCPUs (AMD EPYC).", "r²SCAN relaxation of the glass in the DFT code, 6 runs (112 atoms): 117 to 485 s each on 16 vCPUs (AMD EPYC, Intel Xeon).", "levels of the glass in the DFT code, once with HSE06 and twice with dielectric-dependent PBE0, 6 runs (112 atoms): 287 to 1,444 s each on 16 vCPUs (AMD EPYC, Intel Xeon).", "melt and quench of the insulator on the channel with PET-MAD, 10 runs (303 atoms): 729 to 2,668 s each on 16 vCPUs (AMD EPYC, Intel Xeon).", "r²SCAN relaxation of the stack in the DFT code, 10 runs (393 atoms): 358 to 1,176 s each on 16 vCPUs (AMD EPYC, Intel Xeon)."]}